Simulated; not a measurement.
{"formula": "ZrMoO4", "space_group": "I4_1/amd", "property": "electric field gradients and quadrupole couplings", "method": {"name": "r²SCAN+U (U = 2.7 eV on Mo)", "program": "dft", "known_error": "In our tests on 74 crystals, none a known magnet or with a U, 83 quadrupole couplings lay typically 10% from the measured ones, but small ones can be far off, and in four salts with nearly degenerate d orbitals Fe's Mössbauer splittings were mostly 1.6 to 3 times too large."}, "notes": ["The gradients are for atoms at rest. Vzz is the tensor's principal value of largest size. A coupling is the size of eQVzz/h, for the isotope's tabulated quadrupole moment Q (Stone, IAEA, INDC(NDS)-0833, 2021).", "The gradients are those of the magnetic state, whose order, uneven filling of the orbitals or slight distortion can give a site a gradient or an asymmetry that the structure's symmetry forbids. Where it makes a site's atoms differ, the largest is given. An NQR line leaves out the hyperfine field of that order, which would split it.", "The remaining notes are on the crystal's structure and ground state.", "The gap in r²SCAN+U may be too narrow, but a U on Mo or W can also open a gap in a crystal that is really a metal.", "r²SCAN+U can choose the wrong magnetic order, or give one to a crystal that really has none."], "caution": "Some of these results are doubtful; see the notes after them.", "values": {"sites": {"Zr": {"Vzz_1e21_V_per_m2": 1.42, "asymmetry": 0.0, "isotope": "91Zr", "quadrupole_coupling_size_MHz": 6.04, "highest_NQR_line_MHz": 1.81}, "Mo": {"Vzz_1e21_V_per_m2": -1.7, "asymmetry": 0.0, "isotope": "95Mo", "quadrupole_coupling_size_MHz": 0.904, "highest_NQR_line_MHz": 0.271}, "O": {"Vzz_1e21_V_per_m2": -3.31, "asymmetry": 0.96, "Vzz_axis": "at 90° to its shortest bond (to Mo)", "isotope": "17O", "quadrupole_coupling_size_MHz": 2.05, "highest_NQR_line_MHz": 0.546}}}, "structure": {"origin_choice": 2, "cell": {"a": 5.018, "c": 10.034}, "sites": [["Zr", "4a", 0, 0.75, 0.125], ["Mo", "4b", 0, 0.25, 0.375], ["O", "16f", 0.2562, 0, 0]], "relaxed_in": "r²SCAN+U (U = 2.7 eV on Mo)", "starting_structure": "a calculated one from the Alexandria database"}, "ground_state": {"method": "r²SCAN+U", "program": "dft", "energy_above_hull_meV_per_atom": 46, "magnetic_order": "ferromagnetic"}, "notes_on_the_results": {"notes": ["By Löwdin's projections, O's p orbital along the axis of Vzz holds 1.71 electrons, and the two across it 1.64 each on average. These counts move charge from anions to cations, so they compare only between sites with like neighbours, and to about 0.03 electron. In our tests an imbalance of under 0.2 electron followed the gradient poorly.", "Where the asymmetry is near 1, Vzz's sign and axis say little.", "The remaining notes are on the crystal's structure and ground state.", "The gap depends on the magnetic order: on the k-points of the final runs in r²SCAN+U, an order with opposed spins at +1.4 meV per Mo has a gap about 0.4 eV wider than the given order's.", "The electrons with a U may settle in several states, and this is the lowest that a search found in this cell."]}, "run_times": {"this_property": ["r²SCAN+U single point with electric field gradients (12 atoms, 288 k-points, spin-polarised): 12 s on 4 vCPUs (AMD EPYC).", "r²SCAN+U single point (12 atoms, 288 k-points, spin-polarised): 14 s on 4 vCPUs (AMD EPYC).", "Together these used 1.7 vCPU-minutes."]}}